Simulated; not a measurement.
{"formula": "BaSn5", "space_group": "P6/mmm", "property": "relaxed structure and ground state", "method": {"name": "RPBE", "program": "dft", "in_general": "The crystal is relaxed with density functional theory in a plane-wave PAW code, using RPBE, a GGA functional, with spin. DFT starts from a learned potential's guess (PET-MAD or PET-OMat) where that lies near the starting structure, and from the starting structure too where the guess goes far. A few collinear magnetic orders are tried wherever a moment survives, and the relaxation keeps the starting symmetry unless such an order lowers it. All this is at 0 K, for perfectly ordered crystals, without zero-point energy, spin–orbit coupling, a Hubbard U or long-range dispersion forces."}, "values": {"volume_Å3_per_atom": 32.02, "density_g_per_cm3": 6.32, "formation_energy_eV_per_atom": -0.268, "band_gap_eV": 0.0, "magnetic_order": "none"}, "structure": {"cell": {"a": 5.498, "c": 7.338}, "sites": [["Ba", "1a", 0, 0, 0], ["Sn", "1b", 0, 0, 0.5], ["Sn", "4h", "1/3", "2/3", 0.2949]], "relaxed_in": "RPBE", "starting_structure": "a calculated one from the Materials Project", "before_relaxation": {"space_group": "P6/mmm", "cell": {"a": 5.387, "c": 7.313}, "sites": [["Ba", "1a", 0, 0, 0], ["Sn", "1b", 0, 0, 0.5], ["Sn", "4h", "1/3", "2/3", 0.296]]}}, "notes_on_the_results": {"notes": ["Relaxed BaSn₅: space group P6/mmm, 6 atoms in the primitive cell, 32.02 Å³ per atom, 6.32 g/cm³", "Neighbours: Ba has 14 Sn (2 at 3.67 and 12 at 3.84 Å). Sn1 has 12 Sn at 3.51 Å and 2 Ba at 3.67 Å. Sn2 has 7 Sn (1 at 3.01, 3 at 3.17 and 3 at 3.51 Å) and 3 Ba at 3.84 Å.", "Formation energy: −0.268 eV per atom, from bcc Ba (space group Im-3m) and grey Sn (space group Fd-3m).", "Magnetism: no moments survive from a start with parallel spins.", "Band gap (RPBE): none, so it is a metal. The density of states at the Fermi level, averaged over about 0.1 eV, is 0.53 per eV per atom."]}, "run_times": {"this_calculation": ["RPBE single point, 4 runs (6 atoms): from 5 s (100 k-points, spin-polarised) to 10 s (567 k-points) on 4 vCPUs, summing to 26 s.", "RPBE relaxation, 2 runs (6 atoms, 5 steps): 7 s (245 k-points) and 19 s (567 k-points) on 4 vCPUs.", "RPBE single point with band energies (6 atoms, 294 k-points, bands at 109 k-points): 14 s on 4 vCPUs (AMD EPYC).", "Together these used 4.4 vCPU-minutes."]}}